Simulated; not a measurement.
{"formula": "Ca2Rh5B4", "space_group": "Fmmm", "property": "phonon-limited electrical resistivity", "method": {"name": "Harmonic phonons and their coupling to the electrons by linear response in r²SCAN, without spin–orbit coupling, and then the Boltzmann equation, whose result our own script scales to the converged plasma energy", "program": "dft", "known_error": "In our tests it gave 0.35 to 1.6 times the measured resistivities of 37 compounds, and typically 0.85 times."}, "notes": ["The mesh of phonons stands for a supercell 11 Å wide. The electrons' smearing of 0.4 eV, with which the phonons were calculated, can hide a weak charge-density wave. For the sums over the Fermi surface, the phonons and their coupling were interpolated onto a much denser mesh.", "The resistivity that is given without an axis is the inverse of the conductivity's mean over directions, the mean free path is a mean too, and the plasma energy a root mean square.", "In our tests on 20 superconductors, λ in r²SCAN was typically 1.5 times the value inferred from experiment."], "caution": "Some of these results are doubtful; see the notes after them.", "structure": {"cell": {"a": 5.471, "b": 9.772, "c": 11.2}, "sites": [["Ca", "8i", 0, 0, 0.3574], ["Rh", "4a", 0, 0, 0], ["Rh", "8e", 0.25, 0.25, 0], ["Rh", "8f", 0.25, 0.25, 0.25], ["B", "16m", 0, 0.1612, 0.1303]], "relaxed_in": "r²SCAN", "starting_structure": "a measured one from the Crystallography Open Database"}, "values": {"resistivity_300K_microohm_cm": 44, "resistivity_by_axis_300K_microohm_cm": {"a": 45, "b": 45, "c": 42}, "resistivity_rise_300K_percent_per_K": 0.42, "resistivity_77K_microohm_cm": 4.9, "resistivity_of_8nm_wire_along_best_of_three_axes_300K_microohm_cm": 59, "current_weighted_mean_free_path_300K_nm": 6.0, "drude_lifetime_300K_fs": 8.9, "electronic_thermal_conductivity_by_wiedemann_franz_300K_W_per_m_K": 17, "plasma_energy_eV": 3.5, "plasma_energy_by_axis_eV": {"a": 3.5, "b": 3.3, "c": 3.8}, "root_mean_square_fermi_speed_1e6_m_per_s": 0.4, "states_of_both_spins_at_fermi_level_per_eV_per_atom": 0.41, "electron_phonon_coupling_lambda": 0.7, "transport_electron_phonon_coupling": 0.6, "phonon_energy_below_which_half_of_the_transport_coupling_lies_meV": 23, "phonon_energy_below_which_half_of_the_resistivity_at_77K_lies_meV": 16}, "ground_state": {"method": "r²SCAN", "program": "dft", "energy_above_hull_meV_per_atom": 4, "magnetic_order": "none"}, "notes_on_the_results": {"notes": ["The density of states is averaged over much less than 0.1 eV, and a mean over that range differs from it.", "In μΩ cm, the resistivity is 1207 times the transport coupling, λ_tr, over the square of the plasma energy in eV, times 0.87 for how fully 300 K excites the phonons, and times 0.89 for the rest: the current favours the states that scatter least, and the bands change within kT of the Fermi level. The rise with temperature and the value at 77 K are by Ziman's formula, which at 77 K lay 10 to 80% above the full Boltzmann equation in our tests.", "The wire is a square one along c, the best of three directions at right angles, whose walls scatter every electron diffusely. Wires in other directions may differ: in our two tests on cubic metals, they gave up to 7% more in NiAl, and about twice as much in ReO₃.", "The mean free path isn't scaled to the converged plasma energy, and its convergence with the mesh for the Fermi surface wasn't checked. With an eighth of the points on the mesh for the Fermi surface, the resistivity comes out within 1%, and the wire's differs by 1%. The full mesh's density of states is within 3% of the converged one. The phonons' own mesh wasn't refined. At q = (0, 0, 1), q = (0, 1, 1), q = (0.5, 0.5, 0.5) and q = (0.5, 0.5, 1.5) in the reciprocal axes of the cell that is given, where a distortion would double the primitive cell, the phonons are merely interpolated, so an instability there could be missed.", "The Fermi level lies on a narrow peak, where the density of states is 31% above its mean over about 0.2 eV either way. The smeared phonons don't feel that peak, and scattering would wash it out, so λ may be too high."]}, "run_times": {"this_property": ["r²SCAN single point (11 atoms, 60 k-points): 7 s on 4 vCPUs (Intel Xeon).", "r²SCAN single point (11 atoms, 9×9×9 k-mesh): 13 s on 16 vCPUs (Intel Xeon).", "r²SCAN relaxation (11 atoms, 256 k-points, 3 steps): 12 s on 16 vCPUs (Intel Xeon).", "r²SCAN DFPT electron–phonon coupling with its ground state, Boltzmann resistivity and Eliashberg equations (11 atoms, 324 k-points, 12-point q-mesh, 6,144-point fine k- and q-mesh): 2.6 h on 60 vCPUs (Intel Xeon).", "Together these used 156 vCPU-hours."]}}